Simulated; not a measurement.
{"material": "amorphous Si₄₆C₂₅N₁₉H₁₀ at 2.580 g/cm³", "family": "covalent amorphous films", "design": {"base": "Si", "second": "N", "second_percent": 19, "third": "H", "third_percent": 10, "fourth": "C", "fourth_percent": 25, "packing": 98}, "nominal_atomic_percent": {"C": 25.0, "H": 10.0, "N": 19.0, "Si": 46.0}, "method": "One cell of this glass, which learned potentials quenched from the melt and DFT then relaxed. One cell's values scatter about the glass's. Springs hindered gas molecules from forming while it was hot, and where there is Si they also hinder any O from bonding to C or H. The density is an input. So fast a quench leaves far more dangling bonds than a real film has, and the composition may really crystallise or unmix. VASP then calculated the cells in r²SCAN+rVV10 at one k-point, without spin. A cell counts as relaxed if no force is over 0.15 eV/Å. A learned potential proposes how the ions follow a strain or a field, and directions in which it slides are pinned. That can leave one cell's modulus a fifth too high. The moduli are Voigt's averages, an upper bound. Neighbours are counted within 0.4 Å of the sum of their covalent radii but not across four-membered rings, and their means are over the atoms other than hydrogen. The mean bond length averages each kind of bond's median, and leaves out bonds to hydrogen. The formation energy is from the elements' crystals and molecules, whose runs had their own cutoff and k-meshes, with no correction. The electrons' responses are plain r²SCAN's. The spectrum is of independent electrons on a finer mesh, with the empty bands raised by HSE06's shift. The index is at 633 nm, from ε∞ in a finite field, with that spectrum's dispersion. A defect's absorption can pull a cell's index below √ε∞.", "check_against_measurements": {"summary": "Against measurements on deposited films, at their measured densities, this method's mean error, and its root-mean-square error in a change, were: Young's modulus 15% high and 31% (9 cases, and 4 with no value); index 31% high and 76% (10 cases, and 7 with no value); dielectric constant κ 4% low and 23% (13 cases, and 1 with no value). Over amorphous materials of all sorts, they were 1% high and 2% for 50 bond lengths, and 1% high and 13% for 53 coordination numbers. The index did no better than predicting no change. No formation energy or thermal conductivity was compared.", "properties": {"Young's modulus": {"bar": "missed, with an error in a change of 31%, against a bar of 22% and 143% for predicting no change", "least_change_taken_as_resolved": "37%"}, "dielectric constant κ": {"bar": "missed, with an error in a change of 23%, against a bar of 15% and 40% for predicting no change", "least_change_taken_as_resolved": "27%"}, "mean bond length": {"bar": "missed, with an error in a change of 2.7% among films, against a bar of 2% and 22% for predicting no change", "least_change_taken_as_resolved": "4%"}, "mean coordination number": {"bar": "missed, with an error in a change of 13% (15% among films), against a bar of 10% and 69% for predicting no change", "least_change_taken_as_resolved": "17%"}}, "failed": {"refractive index": "an error in a change of 76%, against a bar of 3.5% and 18% for predicting no change"}}, "atoms_in_the_cell": {"C": 27, "H": 11, "N": 21, "Si": 51}, "density_g_per_cm3": 2.58, "youngs_modulus_gpa": 193.726, "mean_coordination": 3.667, "mean_bond_length_angstrom": 1.885, "formation_energy_ev_per_atom": -0.19, "pressure_gpa": -6.106, "bulk_modulus_gpa": 101.495, "shear_modulus_gpa": 81.957, "failures": [], "structure_from_the_learned_potential": {"cubic_cell_side_angstrom": 10.989, "positions_angstrom": {"C": [[6.927, 3.413, 6.608], [9.207, 0.652, 10.48], [1.847, 8.023, 8.536], [9.51, 1.22, 2.546], [1.215, 0.04, 10.815], [4.593, 4.682, 7.862], [9.468, 2.366, 5.192], [0.026, 2.899, 0.348], [0.088, 10.844, 7.833], [2.424, 4.524, 1.327], [2.648, 0.637, 5.716], [1.409, 10.471, 2.754], [5.965, 10.09, 6.982], [9.743, 3.147, 8.228], [10.653, 7.788, 6.752], [1.808, 9.016, 5.606], [10.572, 4.263, 2.928], [4.045, 1.219, 2.916], [8.26, 0.685, 7.404], [9.98, 9.289, 1.68], [9.058, 6.676, 0.841], [6.245, 7.437, 8.209], [7.92, 4.968, 3.991], [7.94, 3.45, 0.883], [7.181, 4.758, 9.569], [10.169, 10.238, 4.917], [5.447, 0.626, 7.041]], "H": [[6.735, 5.65, 1.504], [6.487, 8.495, 3.415], [2.7, 7.968, 3.219], [4.683, 0.958, 0.18], [2.05, 6.383, 6.285], [5.921, 6.252, 5.382], [0.683, 4.734, 9.593], [0.515, 6.478, 10.419], [0.305, 5.548, 8.006], [2.312, 5.663, 9.003], [4.893, 5.989, 10.084]], "N": [[1.263, 2.205, 3.836], [1.995, 8.299, 0.496], [3.08, 10.668, 8.531], [6.723, 0.23, 1.571], [6.681, 7.995, 0.353], [10.048, 7.139, 3.805], [10.549, 8.846, 9.907], [8.059, 7.655, 5.599], [6.668, 7.523, 3.18], [7.464, 0.2, 4.538], [4.331, 8.458, 10.019], [8.604, 8.901, 7.973], [10.332, 4.96, 5.733], [5.193, 4.223, 2.592], [6.701, 10.139, 9.645], [3.864, 9.794, 1.365], [4.441, 6.805, 1.445], [8.691, 5.915, 7.668], [6.796, 2.542, 3.555], [4.114, 3.157, 5.127], [1.202, 2.907, 6.536]], "Si": [[7.597, 0.959, 2.961], [8.892, 0.536, 5.561], [1.524, 7.691, 6.776], [6.544, 3.176, 10.366], [7.456, 10.155, 8.053], [6.016, 8.519, 9.825], [1.56, 1.791, 0.422], [5.708, 5.722, 8.886], [9.82, 5.368, 4.089], [10.475, 10.524, 2.997], [1.521, 0.306, 8.976], [3.612, 0.82, 7.335], [7.815, 3.333, 4.966], [8.439, 8.399, 0.427], [10.335, 9.061, 8.159], [0.923, 10.548, 6.016], [5.058, 8.509, 7.236], [8.62, 5.045, 10.903], [3.264, 3.469, 10.952], [10.294, 6.045, 7.064], [2.11, 1.266, 2.636], [3.333, 8.948, 8.663], [10.513, 3.35, 6.448], [4.879, 0.25, 1.458], [2.078, 9.943, 1.089], [7.132, 6.59, 4.566], [2.224, 2.344, 5.273], [10.473, 3.944, 9.848], [10.46, 10.222, 10.982], [7.675, 10.624, 0.014], [2.388, 9.229, 3.933], [5.956, 10.89, 5.339], [10.489, 2.555, 3.596], [6.167, 7.022, 1.629], [3.717, 8.208, 0.597], [1.009, 7.816, 10.101], [8.099, 4.306, 8.025], [3.078, 4.415, 8.822], [7.035, 4.053, 2.489], [9.722, 8.27, 5.206], [9.63, 1.17, 8.52], [6.766, 1.806, 7.694], [3.978, 5.176, 1.767], [3.866, 10.934, 4.381], [9.981, 7.52, 2.116], [4.894, 2.772, 3.577], [0.702, 4.148, 1.592], [9.398, 2.065, 0.839], [5.08, 3.82, 6.447], [7.904, 7.432, 7.364], [2.074, 2.506, 8.052]]}}, "structure_relaxed_by_dft": {"cubic_cell_side_angstrom": 10.989, "positions_angstrom": {"C": [[6.908, 3.443, 6.608], [9.2, 0.658, 10.478], [1.833, 8.058, 8.554], [9.509, 1.222, 2.55], [1.192, 0.029, 10.835], [4.561, 4.723, 7.848], [9.466, 2.371, 5.199], [0.039, 2.915, 0.336], [0.075, 10.85, 7.841], [2.502, 4.432, 1.324], [2.657, 0.625, 5.706], [1.413, 10.468, 2.773], [5.933, 10.098, 6.974], [9.72, 3.16, 8.228], [10.667, 7.792, 6.753], [1.861, 9.003, 5.644], [10.607, 4.266, 2.921], [4.05, 1.231, 2.913], [8.241, 0.7, 7.393], [9.989, 9.292, 1.688], [9.096, 6.693, 0.804], [6.213, 7.449, 8.184], [7.93, 4.962, 3.972], [7.915, 3.438, 0.855], [7.164, 4.787, 9.572], [10.198, 10.233, 4.927], [5.423, 0.643, 7.03]], "H": [[6.735, 5.624, 1.462], [6.566, 8.506, 3.353], [2.709, 7.961, 3.264], [4.678, 0.896, 0.165], [2.054, 6.342, 6.313], [5.921, 6.281, 5.364], [0.698, 4.727, 9.567], [0.502, 6.455, 10.443], [0.293, 5.544, 8.028], [2.259, 5.636, 9.044], [4.879, 5.999, 10.088]], "N": [[1.262, 2.19, 3.848], [1.98, 8.284, 0.515], [3.093, 10.684, 8.574], [6.73, 0.212, 1.572], [6.707, 7.978, 0.314], [10.079, 7.134, 3.808], [10.518, 8.84, 9.912], [8.069, 7.654, 5.589], [6.721, 7.521, 3.14], [7.483, 0.179, 4.535], [4.328, 8.456, 10.063], [8.593, 8.919, 7.947], [10.321, 4.963, 5.741], [5.215, 4.227, 2.605], [6.692, 10.135, 9.632], [3.846, 9.782, 1.396], [4.455, 6.807, 1.469], [8.682, 5.934, 7.682], [6.801, 2.53, 3.555], [4.099, 3.162, 5.126], [1.19, 2.897, 6.54]], "Si": [[7.612, 0.951, 2.959], [8.909, 0.54, 5.567], [1.552, 7.667, 6.803], [6.522, 3.197, 10.342], [7.434, 10.168, 8.035], [6.001, 8.517, 9.81], [1.566, 1.789, 0.398], [5.693, 5.748, 8.875], [9.835, 5.362, 4.086], [10.478, 10.529, 3.005], [1.511, 0.281, 8.995], [3.582, 0.823, 7.345], [7.818, 3.341, 4.969], [8.457, 8.418, 0.468], [10.337, 9.064, 8.149], [0.923, 10.547, 6.034], [4.97, 8.53, 7.195], [8.617, 5.068, 10.893], [3.357, 3.396, 10.894], [10.291, 6.055, 7.075], [2.103, 1.264, 2.632], [3.344, 8.957, 8.704], [10.499, 3.353, 6.452], [4.875, 0.231, 1.464], [2.053, 9.926, 1.109], [7.145, 6.595, 4.549], [2.227, 2.345, 5.28], [10.477, 3.958, 9.83], [10.448, 10.221, 10.987], [7.671, 10.608, 0.008], [2.433, 9.253, 3.937], [5.975, 10.897, 5.339], [10.482, 2.556, 3.601], [6.194, 7.009, 1.602], [3.705, 8.201, 0.631], [0.993, 7.797, 10.11], [8.088, 4.327, 8.019], [3.061, 4.412, 8.821], [7.045, 4.053, 2.486], [9.732, 8.265, 5.205], [9.615, 1.177, 8.515], [6.747, 1.823, 7.653], [3.99, 5.191, 1.83], [3.889, 10.952, 4.378], [9.972, 7.524, 2.125], [4.895, 2.773, 3.581], [0.749, 4.141, 1.589], [9.403, 2.064, 0.835], [5.06, 3.886, 6.425], [7.881, 7.445, 7.356], [2.034, 2.505, 8.073]]}}, "run_times": ["melt and quenches on learned NEPs in LAMMPS, and an anneal on PET-MAD-S 1.6, 6 runs (109 to 111 atoms): 3,687 to 6,558 s each on 4 vCPUs (AMD EPYC).", "r²SCAN+rVV10 relaxation in VASP, 6 runs (109 to 111 atoms): 377 to 997 s each on 16 vCPUs (AMD EPYC, Intel Xeon).", "r²SCAN response to a field in VASP, 4 runs (109 to 111 atoms): 1,023 to 2,281 s each on 16 vCPUs (AMD EPYC, Intel Xeon).", "r²SCAN+rVV10 force constants in VASP, 4 runs (109 to 111 atoms): 432 to 860 s each on 16 vCPUs (AMD EPYC, Intel Xeon).", "r²SCAN+rVV10 elastic constants in VASP, 6 runs (109 to 111 atoms): 529 to 1,789 s each on 16 vCPUs (AMD EPYC, Intel Xeon).", "HSE06 levels in VASP, 4 runs (109 to 111 atoms): 77 to 115 s each on 16 vCPUs (AMD EPYC, Intel Xeon).", "r²SCAN optical spectrum in VASP, 4 runs (109 to 111 atoms): 301 to 833 s each on 16 vCPUs (AMD EPYC, Intel Xeon).", "r²SCAN response to a field in VASP (again, by damped steps, as the Born charges had missed their sum rule) (111 atoms): 2,828 s on 16 vCPUs (AMD EPYC)."]}